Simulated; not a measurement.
{"material": "amorphous AlGaO₃ on Ge", "family": "amorphous insulators on silicon, germanium and other cubic channels", "design": {"channel": "Ge", "host": "Al", "guest": "Ga", "share": 0.5, "nitrogen": 0}, "what": "band alignment of amorphous AlGaO₃ and Ge(001), as the mean of 10 stacks", "method": "A stack is periodic, with two abrupt interfaces on Ge(001), and has no native oxide, interlayer, hydrogen or fixed charge. The insulator has just enough extra anions to take the electrons of the faces' cut bonds. The insulator was melted and quenched between the faces by the learned potential PET-MAD, with every mass set to 25 u, under restraints that keep the channel whole, its back bonds free of anions, the anions apart and the film unpolarised. Then r²SCAN relaxed it for up to about eight steps at one k-point, with the channel's inner planes held, and lined up the two sides by the potentials at their atoms. The insulator's edges are medians over 6 cells of the glass alone, which PET-MAD quenched and r²SCAN relaxed. They are from PBE0 with 1/ε∞ of exact exchange, in one snapshot of PET-MAD's zero-point and 300 K vibrations. The channel's edges are HSE06's at r²SCAN's lattice, with the valence edge raised as spin–orbit coupling raises r²SCAN's. The code is our DFT code, but for the channel's lattice and spin–orbit shift and the glass's ε∞, which are VASP's. The optical permittivity is from r²SCAN in VASP.", "check_against_measurements": {"summary": "This method failed its check, against internal photoemission from one group on 12 channels and photoemission from seven groups on silicon. Between channels, a change in the insulator's conduction edge over the channel's valence edge was 0.68 eV off (root mean square), where 0.5 was allowed and predicting no change gives 0.70. A change of insulator was 0.69 eV off for electrons, against 0.64, and 0.87 for holes, against 0.92. Without silica, both were about twice as far off as predicting no change. Against internal photoemission, the conduction edges of insulators other than silica lay 0.5 eV too low on silicon, on average, and 0.5 eV too high on germanium. Barriers for holes were 0.7 eV too high on average, and Al₂O₃'s and HfO₂'s on silicon 0.9 to 2.3 eV too high. Nine of the alloy channels weren't compared, SiGe among them. The channel's gap, which the barrier for electrons subtracts, is unchecked, as are the density, the permittivity and the bonds.", "properties": {}}, "caveats": ["The potential feels no long-range field, and it sets where the ions near the interface end up, and so the interface's dipole. Melting eight pairs again in r²SCAN moved their mean barriers by up to 0.7 eV, and the standard errors leave that out.", "A stack has a gap if r²SCAN gives it over 0.3 eV at its one k-point. The others are averaged in, and the mean is unsound if they are the majority.", "By our own rule, a cell is partly crystallised if its cations' strongest Bragg peak is over half a perfect crystal's. Glassy ones have 0.15 to 0.4 of it, and some lie between.", "The hybrid's gaps of these glasses can miss those of real films by about 2 eV either way. Silica's is 9.9 eV against a measured 8.9 (Afanas'ev and Stesmans, 2000)."], "against_photoemission": "This very pair wasn't compared. In the check's Al₂O₃ on Ge, the insulator's conduction edge over the channel's valence edge is 0.58 eV above one group's measured value, and the barrier for holes is 0.48 eV above what follows from that group's gap of the insulator. This design may miss by another amount.", "percent_of_stacks_with_a_gap": 100.0, "channel_gap_ev": 0.618, "values": {"electron_barrier_ev": 1.301, "hole_barrier_ev": 3.907, "insulator_gap_ev": 5.827, "density_g_cm3": 3.887, "optical_permittivity": 2.937}, "standard_errors_of_sampling": {"electron_barrier_ev": 0.095, "hole_barrier_ev": 0.103, "insulator_gap_ev": 0.113, "density_g_cm3": 0.084, "optical_permittivity": 0.05}, "standard_deviation_between_stacks_ev": 0.224, "with_the_glass_edges_from": {"r2scan": {"electron_barrier_ev": 0.423, "hole_barrier_ev": 2.196}, "hse06": {"electron_barrier_ev": 0.744, "hole_barrier_ev": 3.008}, "dielectric_dependent_pbe0_at_rest": {"electron_barrier_ev": 1.433, "hole_barrier_ev": 4.008}}, "partly_crystallised_but_counted_with_the_rest": {"stacks": "0 of 10", "cells_of_the_glass": "0 of 6"}, "definitions": "The barrier for holes is the channel's valence edge less the insulator's, and that for electrons is the insulator's conduction edge less the channel's. By our own rule, the glass's valence edge passes over one filled level for every 20 anions, which in oxides usually puts it 0.2 to 0.7 eV under the highest, and with nitrogen can put it further. Its conduction edge passes over up to as many empty levels that are spread over fewer than ten atoms.", "run_times": ["r²SCAN and HSE06 on the channel's crystal in our DFT code (8 atoms): 44 s on 16 vCPUs (Intel Xeon).", "melt, quench and vibrations of the glass with PET-MAD, 6 runs (125 atoms): 2,563 to 3,198 s each on 4 vCPUs (AMD EPYC).", "r²SCAN relaxation of the glass in our DFT code, 6 runs (125 atoms): 83 to 258 s each on 16 vCPUs (AMD EPYC).", "levels of the glass in our DFT code, once with HSE06 and twice with dielectric-dependent PBE0, 6 runs (125 atoms): 264 to 330 s each on 16 vCPUs (AMD EPYC).", "melt and quench of the insulator on the channel with PET-MAD, 10 runs (254 atoms): 1,251 to 1,963 s each on 16 vCPUs (AMD EPYC).", "r²SCAN relaxation of the stack in our DFT code, 10 runs (254 atoms): 256 to 722 s each on 16 vCPUs (AMD EPYC, Intel Xeon)."]}